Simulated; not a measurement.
{"formula": "Ba2BiInSe5", "space_group": "Cmc2_1", "property": "the gap in a hybrid that is tuned to an exact condition in this crystal", "method": {"name": "an optimally tuned hybrid, starting from the crystal as relaxed in r²SCAN+rVV10", "program": "Our DFT code; Quantum ESPRESSO 7.5 and the patched development version 8.0dev_s227 for the tuning; Wannier90 4.0.3", "run_in": "an optimally tuned hybrid with spin–orbit coupling", "in_general": "It is a PBE-based variant of Wing et al.'s hybrid (arXiv:2012.03278). Exact exchange has a share 1/ε∞ at long range. At short range it is tuned until removing an electron from a valence Wannier function costs its level's depth. Elements beyond Ni bring spin–orbit coupling. On 16 simple solids' measured cells, ours missed measured gaps by 0.13 eV on average, 0.4 at worst, allowing for omitted zero-point motion. Quantum ESPRESSO gives the energies, Wannier90 the function, pydefect the images' term and our DFT code the bands. Our own scripts find the share and the function's level and spread, and take spin–orbit coupling and off-mesh edges from a simpler hybrid.", "caveats": ["With r²SCAN's permittivity in place of a hybrid's, this version's gaps lay 0.1 eV under the published method's on average in 16 solids, and 0.3 eV under at most."]}, "notes": ["The crystal as relaxed in r²SCAN+rVV10 was calculated, with no atom moved, in a hybrid based on PBE whose share of exact exchange changes smoothly with the distance between electrons, from one value to another, and is half-way at 1.3 Å. That distance, set by a range parameter of 0.2 per bohr, is held fixed. Quantum ESPRESSO and Wannier90 tuned the share, and our DFT code gave the bands.", "The share at short range was tuned on a Wannier function of the topmost isolated valence bands (14 per formula unit), the one whose mean level was highest in a first trial. Its centre is at Se, and its spread is 2.76 Å².", "None of the solids behind this hybrid's stated error has an element beyond Ba, so its error here may be larger."], "structure": {"cell": {"a": 4.325, "b": 19.093, "c": 13.23}, "sites": [["Ba", "4a", 0, 0.1134, 0], ["Ba", "4a", 0, 0.129, 0.3735], ["Bi", "4a", 0, 0.2163, 0.6632], ["In", "4a", 0, 0.442, 0.2438], ["Se", "4a", 0, 0.045, 0.6322], ["Se", "4a", 0, 0.2847, 0.0177], ["Se", "4a", 0, 0.3125, 0.32], ["Se", "4a", 0, 0.3585, 0.6843], ["Se", "4a", 0, 0.4957, 0.914]], "relaxed_in": "r²SCAN+rVV10", "starting_structure": "a measured one from the Crystallography Open Database"}, "values": {"band_gap_by_the_optimally_tuned_hybrid_in_eV": 1.9, "excess_of_the_least_direct_gap_over_the_band_gap_by_the_optimally_tuned_hybrid_in_eV": 0.28, "tuned_share_of_exact_exchange_at_short_range_in_%": 27.9, "spread_of_the_Wannier_function_that_it's_tuned_on_in_Å²": 2.76}, "notes_on_the_results": {"notes": ["At long range the share is 13.6%, the inverse of the electronic permittivity, which by perturbation theory in r²SCAN is 7.35, the mean of the principal values 6.87, 6.89 and 8.28.", "In exact theory, taking an electron out of the highest filled level costs just that level's depth. A solid's bands are too spread out to show whether a hybrid obeys this, so it is asked of the function. In a cell of 54 atoms, with 0.23 eV added for the hole's periodic images, taking the electron out cost 0.06 eV more than the depth at a share of 25%, and 0.02 eV less than the depth at a share of 29%. A straight line through those gives the tuned share, 27.9%. An error of a tenth in the images' term would move that by 1.2 points.", "Band gap in the tuned hybrid, with spin–orbit coupling: 1.90 eV, indirect, from a point near k = (0.26, 1, 0) to Γ. The least direct gap is 2.18 eV, at Γ. Without the coupling the band gap is 2.04 eV. The change that the coupling makes was found on a coarser k-mesh. Here k is in the reciprocal axes of the conventional cell."]}, "run_times": {"this_calculation": ["Our DFT code, r²SCAN DFPT permittivity and Born charges with their ground state (18 atoms, 40 k-points, further k-points of its own for the field's response): 96 s on 16 vCPUs (AMD EPYC).", "pydefect, image-charge correction: 2 s on 4 vCPUs (AMD EPYC).", "Our DFT code, PBE-based global hybrid single point with band energies (18 atoms, 24 k-points, bands at 4 k-points): 2.6 min on 32 vCPUs (AMD EPYC).", "Our DFT code, PBE-based global hybrid single point with band energies (18 atoms, 10 k-points, bands at 5 k-points): 4.5 min on 16 vCPUs (Intel Xeon).", "Our DFT code, range-separated hybrid single point (18 atoms, 24 k-points): 1.8 min on 32 vCPUs (AMD EPYC).", "Our DFT code, range-separated hybrid single point (18 atoms, 10 k-points): 87 s on 16 vCPUs (AMD EPYC).", "Our DFT code, r²SCAN+SOC single point with band energies (18 atoms, 10 k-points, with a search for the band edges over many further k-points): 41 s on 16 vCPUs (AMD EPYC).", "Our DFT code, PBE-based global hybrid+SOC single point with band energies (18 atoms, 10 k-points, bands at 1 k-point): 12 min on 32 vCPUs (AMD EPYC)."]}}